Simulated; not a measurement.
{"formula": "LiCuNpS3", "space_group": "Cmcm", "property": "band gap", "method": {"name": "HSE06, without phonons or spin–orbit coupling", "program": "dft", "known_error": "We have no test on such magnets, and in our tests on four magnetic dioxides of actinides HSE06 missed the measured gap by 0.3 eV on average."}, "notes": ["Whether the gap is direct is judged in the zone of the magnetic cell, which is twice as large as the crystal's primitive cell and folds its bands.", "Spin–orbit coupling, which is left out, splits a partly filled f shell, and may change this gap markedly.", "The remaining notes are on the crystal's structure and ground state.", "A partly filled 5f shell has several states in r²SCAN, and a calculation can end in one that is up to 0.1 eV per atom above the lowest, with another gap and another ranking of the magnetic orders.", "The ground state's moments on neptunium are the spins alone, without the orbital moments that spin–orbit coupling brings. The real moments on neptunium, and their order, may be quite different, or they may vanish.", "r²SCAN puts the filled 5f levels of neptunium too high and the empty ones too low, so the real gap may be much wider than r²SCAN's.", "r²SCAN can choose the wrong magnetic order, or give one to a crystal that really has none."], "structure": {"cell": {"a": 3.872, "b": 12.123, "c": 10.338}, "sites": [["Li", "4c", 0, 0.2492, 0.25], ["Cu", "4c", 0, 0.5231, 0.25], ["Np", "4a", 0, 0, 0], ["S", "4c", 0, 0.914, 0.25], ["S", "8f", 0, 0.3613, 0.5777]], "relaxed_in": "r²SCAN", "starting_structure": "a calculated one from the Open Quantum Materials Database"}, "values": {"band_gap_eV": 2.02, "gap_type": "indirect, but nearly direct", "least_direct_gap_eV": 2.03, "band_gap_with_spin_orbit_eV": null}, "ground_state": {"method": "r²SCAN", "program": "dft", "energy_above_hull_meV_per_atom": 6, "band_gap_eV": 1.02, "band_gap_with_spin_orbit_eV": 0.92, "magnetic_order": "antiferromagnetic"}, "notes_on_the_results": {"notes": ["HSE06 with spin–orbit coupling isn't set up here for magnets. The change that the coupling makes in r²SCAN would leave a gap of 1.92 eV, but what it does to this partly filled shell there needn't hold in HSE06."]}, "run_times": {"this_property": ["HSE06 single point with band energies, with its SCF unconverged, 2 runs (24 atoms, 20 k-points, bands at 4 k-points, spin-polarised): 1.9 to 8.0 min each on 16 vCPUs.", "PBEsol+U single point, 2 runs (24 atoms, 12 k-points, spin-polarised): 77 s to 4.0 min each on 4 vCPUs (Intel Xeon).", "PBEsol+U search for the lowest filling of the orbitals (24 atoms, 12 k-points, spin-polarised, light settings): 3.9 min on 4 vCPUs (Intel Xeon).", "HSE06 single point with band energies (24 atoms, 20 k-points, bands at 4 k-points, spin-polarised): 11 min on 32 vCPUs (Intel Xeon).", "Together these used 9.2 vCPU-hours."]}}